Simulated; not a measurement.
{"formula": "Li6WN4", "space_group": "P4_2/nmc", "property": "band gap", "method": {"name": "HSE06, without phonons or spin–orbit coupling, but for the values that name the coupling", "program": "dft"}, "notes": ["HSE06's band edges were sought on its k-mesh, at points where the ground state's bands lie at or near their edges, and where its own levels pointed to a narrower gap. So a place that symmetry doesn't fix is usually taken from those bands, and is only rough.", "The change that spin–orbit coupling makes to the gap is from HSE06 made self-consistent with it.", "Coordinates of k are in the reciprocal axes of the conventional cell."], "values": {"band_gap_eV": 4.3, "gap_type": "indirect", "valence_top_at": "Γ", "conduction_bottom_at": "near k = (0, 0, 0.25)", "least_direct_gap_eV": 4.34, "least_direct_gap_at": "near k = (0, 0, 0.22)", "band_gap_with_spin_orbit_eV": 4.3, "least_direct_gap_with_spin_orbit_eV": 4.33}, "structure": {"origin_choice": 2, "cell": {"a": 6.645, "c": 4.889}, "sites": [["Li", "4d", 0.25, 0.25, 0.1701], ["Li", "8f", 0.537, 0.463, 0.25], ["W", "2a", 0.75, 0.25, 0.75], ["N", "8g", 0.25, 0.5087, 0.4499]], "relaxed_in": "r²SCAN", "starting_structure": "a calculated one from the Materials Project"}, "ground_state": {"method": "r²SCAN", "program": "dft", "energy_above_hull_meV_per_atom": 0, "band_gap_eV": 3.57, "band_gap_with_spin_orbit_eV": 3.56, "magnetic_order": "none"}, "notes_on_the_results": {"on_the_method": {"known_error": "In our tests on crystals other than halides to which it gave 4 to 6 eV, HSE06 missed 14 measured band gaps by 0.4 eV on average, nearly always too narrow, and 28 edges of absorption by as much, either way."}}, "run_times": {"this_property": ["HSE06 single point with band energies, 2 runs (22 atoms): 13 s (16 k-points, bands at 3 k-points) and 16 s (36 k-points, bands at 6 k-points) on 16 vCPUs (AMD EPYC).", "HSE06+SOC single point with band energies (22 atoms, 16 k-points, bands at 3 k-points): 79 s on 16 vCPUs (AMD EPYC).", "Together these used 29 vCPU-minutes."]}}